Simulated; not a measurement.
{"formula": "Sr2CdO2Cl2", "space_group": "C2/m", "property": "refractive index and optical absorption", "method": {"name": "r²SCAN by independent particles, moved to HSE06's gap, without excitons, local fields, phonons or spin–orbit coupling", "program": "dft", "known_error": "In our tests on 54 crystals with direct gaps over 1.2 eV, it missed the refractive index measured below the gap by 3% on average, while Abbe numbers were about a quarter too high, and absorption near the edge was often only half the measured."}, "notes": ["The remaining notes are on the crystal's structure and ground state.", "The gap in r²SCAN is typically 20 to 30% too narrow, by our tests."], "values": {"refractive_index_at_long_wavelengths": 1.8, "electronic_permittivity": 3.24, "refractive_index_at_589_nm": 1.83, "refractive_index_at_589_nm_by_polarisation": {"perpendicular to the ab plane": 1.82, "along b": 1.83, "along a": 1.84}, "birefringence_at_long_wavelengths": 0.022, "birefringence_at_589_nm": 0.026, "abbe_number": 38, "onset_of_direct_absorption_at_1_per_μm_eV": 5.08, "onset_above_band_gap_eV": 0.33, "onset_of_direct_absorption_at_10_per_μm_eV": 5.86, "direct_absorption_at_589_nm_per_μm": 0, "efficiency_of_an_ideal_solar_cell_0.5_μm_thick_by_direct_absorption_percent": 0.0}, "structure": {"cell": {"a": 12.226, "b": 3.958, "c": 7.394, "beta": 121.86}, "sites": [["Sr", "4i", 0.1981, 0, 0.7539], ["Cd", "2a", 0, 0, 0], ["O", "4i", 0.183, 0, 0.0684], ["Cl", "4i", 0.4228, 0, 0.6385]], "relaxed_in": "r²SCAN", "starting_structure": "a calculated one, made by putting other elements into a structure from the Materials Project or the Crystallography Open Database and relaxing it with the learned potential PET-OMat"}, "ground_state": {"method": "r²SCAN", "program": "dft", "energy_above_hull_meV_per_atom": 25, "magnetic_order": "none"}, "notes_on_the_results": {"notes": ["Every transition is moved up by 0.90 eV, which makes the least direct gap 5.04 eV, as in HSE06. The band gap in HSE06 is 4.75 eV, and without phonons nothing is absorbed between the two.", "The transition across r²SCAN's least direct gap, at Γ, is allowed: its Kane energy 2|p|²/m is 1.65 eV, as a mean over polarisations. Another strong transition lies only 0.10 eV higher, and isn't counted.", "Some polarisation reaches 1 per μm at 5.04 eV, and at 5.61 eV all of them do, a spread of 0.57 eV. The first polarisation lies at 9° from c and the last at 44° from a, 87° apart.", "Up to 12 eV, the mean ε₂, smoothed by 0.1 eV, has peaks of 4.3 at 8.3 eV and 4.6 at 9.6 eV.", "The onsets share the error of HSE06's gap. In our tests on crystals other than halides to which it gave 4 to 6 eV, HSE06 missed 14 measured band gaps by 0.4 eV on average, nearly always too narrow, and 28 edges of absorption by as much, either way."]}, "run_times": {"this_property": ["HSE06 single point with band energies (7 atoms, 45 k-points, bands at 7 k-points): 6 s on 16 vCPUs (AMD EPYC).", "r²SCAN single point with independent-particle optics (7 atoms, 120 k-points, 60-point k-mesh for the optics, 73 bands, k·p interpolation between the k-points): 45 s on 4 vCPUs (Intel Xeon).", "r²SCAN single point with independent-particle optics (7 atoms, 120 k-points, 1 k-point for the optics, 26 empty bands): 18 s on 4 vCPUs (Intel Xeon).", "Together these used 5.8 vCPU-minutes."]}}